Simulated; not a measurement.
{"step": "CH3NH* → CH3* + NH*", "face": "NiAl(110)", "about": "Part of a network of reactions for the thermal atomic layer deposition of NiAl on itself. The slab was cut from the crystal at rev-vdW-DF2's lattice (a = 2.881 Å), and is 6.2 Å thick, with its lowest 50% of atoms held and Al and Ni outermost. In rev-vdW-DF2 it had the lowest surface energy of 8 endings of 5 low-index faces that aren't polar, each in its smallest cell, at chemical potentials midway between those of the film's equilibria with its two neighbouring solids. In rev-vdW-DF2's tests of this slab with Cl, CO and an adatom, a finer k-mesh than the energies' moved an energy of adsorption by up to 0.02 eV (1.2%), a wider cell (where the site was the same) by 0.01 eV (1.1%), and more held layers by 0.04 eV (2.9%), where the percentages are of those energies' mean size.", "method": "Plane-wave PAW DFT in our DFT code. rev-vdW-DF2 made the structures and vibrations, from starts that learned potentials proposed, and r²SCAN+rVV10, optB88-vdW and RPBE are single points on those structures. optB88-vdW is close kin to rev-vdW-DF2, so their agreement shows little, and RPBE has no dispersion, so it binds large fragments too weakly. A star marks what is adsorbed. Each fragment is alone in its cell on a clean face, where a film that grows is crowded and rough. Energies are electronic, with no zero-point energy unless they say so. The slab is Al32Ni32, with its lowest 32 atoms held, in a cell of 0.94 nm² by 22.5 Å, with a dipole correction. Its k-mesh is 2×2 shifted for structures and 3×3 for energies, which are extrapolated from a Gaussian smearing of 0.2 eV. Each energy had a search for lower electronic states. rev-vdW-DF2's also tested for a magnet, and the other methods have spin only where it found one. Wavenumbers are with the slab held still, so by the reduced mass the stretch of a bond to one of its atoms is too low, by up to about half where that atom is much the lighter. Reactants and products are each at their lowest found, and apart, from runs that aren't among those timed here. Atoms count as bonded within 1.22 times the sum of their covalent radii plus 0.1 Å, and hollows of different stacking aren't told apart.", "search": "The learned potential PET-MAD began 18 scans and 40 guesses with the bonds half made, and refined the lowest, which it also tried at 24 other places. Another learned potential climbed from 32 copies of the lowest tops. DFT tried 4 of the lowest paths, and a lower one may exist. Moves between sites and conformers are taken to be faster than the step. One calculator jumped between all these structures, which is the likely cause of any warning on its trajectory's energy.", "known_errors": ["Against 15 barriers of small molecules on Ru, Rh, Ir and NiAl, derived from measurements (three are those of functionals that match molecular beams, one of them RPBE), the mean absolute error was 0.41 eV (46% of the mean size) in rev-vdW-DF2, 0.50 (55%) in r²SCAN+rVV10, 0.35 (39%) in optB88-vdW and 0.16 (18%) in RPBE. On average rev-vdW-DF2 put the 7 from the gas 0.56 eV (77%) too low, the 5 splittings on the surface 0.29 eV (31%) too low and the 3 recombinations 0.28 eV (22%) too high. In rev-vdW-DF2, 29 differences between them of over 0.2 eV (0.87 on average) were 58% off, and 86% had the right sign. So rev-vdW-DF2 missed our pass mark (0.2 eV and 25%, with differences under 50% off and 85% right in sign). RPBE met it. Trends between faces are barely tested. No measured case had a halogen, a precursor or a large ligand, or was on Mo or a silicide.", "A random 162 steps were searched again on PET-MAD alone, about three times as hard and from another seed. In rev-vdW-DF2 its top was over 0.1 eV lower (about 14% of a typical barrier) in 24, and that much higher in 11. Only 10 of the lower ones were converged saddles that lead to the products, and those were at most 0.5 eV lower.", "As a test of the program alone, VASP made r²SCAN+rVV10 single points on the same structures for 1099 steps of smaller fragments without spin. Its barriers differed from our DFT code's by a mean 0.004 eV (0.6% of their mean size), and by at most 0.03."], "outcome": "The top is a saddle that was converged on DFT's forces, with a negative curvature along its mode. DFT relaxations from its two sides gave the structures before and after it. Those could stop at 0.05 eV/Å, so either may be a shelf and no true minimum.", "top_above_the_reactants_eV": {"rev-vdW-DF2": 1.66, "r²SCAN+rVV10": 1.71, "optB88-vdW": 1.65, "RPBE": 1.75, "range": "0.10 eV, 6% of their mean size (0.06 eV without RPBE)"}, "reaction_energy_eV": {"rev-vdW-DF2": -0.03, "r²SCAN+rVV10": -0.22, "optB88-vdW": -0.02, "RPBE": 0.16, "range": "0.38 eV, 353% of their mean size (0.20 eV without RPBE)", "signs": "differ, but only by RPBE's"}, "rates": {"about": "By transition-state theory, at kT/h over the highest in free energy of the top and the two sides, with no tunnelling, diffusion or count of equivalent paths. Where two fragments meet, a constant is per site, and is to be multiplied by both coverages. The adsorbate's atoms vibrate harmonically on a rigid slab, with imaginary modes and those under 50 cm⁻¹ raised to that, which understates the entropy of what is loosely bound.", "°C": [200, 300, 400], "forward": {"rev-vdW-DF2_zero_point_change_to_the_top_eV": -0.12, "rev-vdW-DF2_prefactor_over_the_top_at_300_°C_per_s": "7.7e+12", "log10_rate_constant_per_s": {"rev-vdW-DF2": [-3.7, -0.7, 1.4], "r²SCAN+rVV10": [-4.1, -1.1, 1.1], "optB88-vdW": [-3.5, -0.6, 1.5], "RPBE": [-4.6, -1.5, 0.7], "range": [1.1, 0.9, 0.8], "range_without_RPBE": [0.6, 0.5, 0.4]}}, "backward": {"rev-vdW-DF2_zero_point_change_to_the_top_eV": 0.02, "rev-vdW-DF2_prefactor_over_the_top_at_300_°C_per_s": "1.4e+13", "log10_rate_constant_per_s": {"rev-vdW-DF2": [-5.2, -2.0, 0.3], "r²SCAN+rVV10": [-7.7, -4.0, -1.4], "optB88-vdW": [-4.9, -1.8, 0.5], "RPBE": [-4.1, -1.0, 1.1], "range": [3.6, 3.0, 2.5], "range_without_RPBE": [2.8, 2.2, 1.9]}}}, "in_rev-vdW-DF2": {"apart": {"CH3NH*": "N to 1 Al and 1 Ni", "CH3*": "C to 1 Al and 2 Ni", "NH*": "N to 2 Al and 1 Ni"}, "along_the_path": {"before": {"eV_against_the_top_on_the_structures_mesh": -1.62, "parting_C1–N5_Å": 1.49, "bonded": "N to 2 Al"}, "top": {"eV_against_the_top_on_the_structures_mesh": 0.0, "parting_C1–N5_Å": 1.98, "bonded": "C to 1 Ni; N to 2 Al and 1 Ni"}, "after": {"eV_against_the_top_on_the_structures_mesh": -1.6, "parting_C1–N5_Å": 2.98, "bonded": "C to 1 Al and 1 Ni; N to 2 Al and 1 Ni"}}, "at_the_top": {"bonds_to_the_slab_Å": {"C1–Ni(s)": [2.23], "N5–Al(s)": [1.96, 1.96], "N5–Ni(s)": [2.06]}, "own_bonds_Å": {"C1–H2": 1.09, "C1–H3": 1.09, "C1–H4": 1.1, "N5–H6": 1.02}, "bader_charge_e": -1.1, "bader_charges_e": {"C1": -0.07, "H2": 0.04, "H3": 0.04, "H4": 0.04, "N5": -1.54, "H6": 0.39}, "work_function_eV": {"clean": 4.89, "with_it": 4.19}, "d_band_centre_of_the_bonded_atoms_when_clean_eV": -1.53, "largest_move_of_a_slab_atom_Å": 0.38, "wavenumbers_cm-1": "585i 106 202 226 264 392 420 652 674 827 1002 1121 1375 1388 2932 3047 3116 3376", "structure_Å": "C1 0.00 0.00 2.38; H2 0.76 0.59 2.90; H3 -0.31 -0.91 2.90; H4 -0.87 0.62 2.14; N5 1.30 -0.91 1.20; H6 1.72 -1.21 2.09; Ni(s) -0.15 0.11 0.16; Al(s) 2.52 0.02 -0.01; Al(s) 0.83 -2.38 -0.01"}}, "run_times": ["a search for a fragment's poses with the learned potential PET-MAD (70 atoms): 137 s on 16 vCPUs (AMD EPYC).", "a search for a step's saddles with the learned potential PET-MAD (70 atoms): 1,125 s on 16 vCPUs (AMD EPYC).", "rev-vdW-DF2 search for a saddle and its ends in our DFT code, with the learned potential PET-MAD choosing the steps, 2 runs (70 atoms): 337 to 471 s each on 16 vCPUs (AMD EPYC).", "rev-vdW-DF2 relaxation of a slab in our DFT code (64 atoms): 23 s on 16 vCPUs (AMD EPYC).", "rev-vdW-DF2 single point on a slab in our DFT code, with a search for lower electronic states, 3 runs (64 to 70 atoms): 11 to 188 s each on 16 vCPUs (AMD EPYC).", "r²SCAN+rVV10 single point on a slab in our DFT code, with a search for lower electronic states, 2 runs (64 to 70 atoms): 71 to 83 s each on 16 vCPUs (AMD EPYC).", "optB88-vdW single point on a slab in our DFT code, with a search for lower electronic states, 2 runs (64 to 70 atoms): 18 to 48 s each on 16 vCPUs (AMD EPYC).", "RPBE single point on a slab in our DFT code, with a search for lower electronic states, 2 runs (64 to 70 atoms): 17 to 27 s each on 16 vCPUs (AMD EPYC).", "searches for saddles and their ends with a learned potential, and not DFT (70 atoms): 18 s on one shared H100.", "rev-vdW-DF2 force constants of an adsorbate by finite differences in our DFT code (70 atoms): 365 s on 16 vCPUs (AMD EPYC)."]}